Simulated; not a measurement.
{"formula": "Rb2LaNb2O7Cl", "space_group": "P4/mmm", "property": "refractive index and optical absorption", "method": {"name": "r²SCAN by independent particles, moved to HSE06's gap, without excitons, local fields, phonons or spin–orbit coupling", "program": "dft", "known_error": "In our tests on 54 crystals with direct gaps over 1.2 eV, it missed the refractive index measured below the gap by 3% on average, while Abbe numbers were about a quarter too high, and absorption near the edge was often only half the measured."}, "notes": ["r²SCAN misplaces the f levels of La, so the transitions from or to them are unreliable.", "The onsets share the error of HSE06's gap. In our tests on 25 oxides of early transition metals to which it gave 2 to 4 eV, HSE06 missed the measured gap, mostly an edge of absorption, by 0.4 eV on average, and was usually too wide.", "The remaining notes are on the crystal's structure and ground state.", "The gap in r²SCAN is typically 20 to 30% too narrow, by our tests."], "values": {"refractive_index_at_long_wavelengths": 1.94, "electronic_permittivity": 3.74, "refractive_index_at_589_nm": 1.98, "refractive_index_at_589_nm_by_polarisation": {"across c": 1.97, "along c": 2.0}, "birefringence_at_long_wavelengths": 0.031, "birefringence_at_589_nm": 0.025, "abbe_number": 29, "onset_of_direct_absorption_at_1_per_μm_eV": 4.16, "onset_above_band_gap_eV": 1.26, "onset_of_direct_absorption_at_10_per_μm_eV": 5.1, "direct_absorption_at_589_nm_per_μm": 0, "efficiency_of_an_ideal_solar_cell_0.5_μm_thick_by_direct_absorption_percent": 0.2}, "structure": {"cell": {"a": 3.886, "c": 15.077}, "sites": [["Rb", "2g", 0, 0, 0.3669], ["La", "1a", 0, 0, 0], ["Nb", "2h", 0.5, 0.5, 0.1518], ["O", "1c", 0.5, 0.5, 0], ["O", "2h", 0.5, 0.5, 0.2694], ["O", "4i", 0, 0.5, 0.1233], ["Cl", "1d", 0.5, 0.5, 0.5]], "relaxed_in": "r²SCAN", "starting_structure": "a measured one from the Crystallography Open Database"}, "ground_state": {"method": "r²SCAN", "program": "dft", "energy_above_hull_meV_per_atom": 19, "magnetic_order": "none"}, "notes_on_the_results": {"notes": ["Every transition is moved up by 0.84 eV, which makes the least direct gap 2.97 eV, as in HSE06. The band gap in HSE06 is 2.90 eV, and without phonons nothing is absorbed between the two.", "The transition across r²SCAN's least direct gap, at Γ, is forbidden or nearly so: its Kane energy 2|p|²/m is under 0.01 eV. The first transition at that point whose mean Kane energy is 1 eV or more lies 1.19 eV higher.", "Direct absorption that is under 1 per μm, but can still matter in a thick piece, begins at the least direct gap of 2.97 eV.", "Some polarisation reaches 1 per μm at 4.15 eV, and at 5.30 eV all of them do, a spread of 1.15 eV. By axis, it is first reached at 4.15 eV across c and 5.30 eV along c.", "Up to 10 eV, the mean ε₂, smoothed, has peaks of 2.9 at 6.2 eV, 5.1 at 7.4 eV and 4.8 at 9.0 eV.", "Sunlight (AM1.5G) offers 2.4 mA/cm² above the band gap of 2.90 eV, of which a film 500 nm thick on a mirror, with no reflection at its front, absorbs 0.1 by direct transitions. With only the radiative loss of a perfect absorber with that gap, a film's efficiency would be 0.2%."]}, "run_times": {"this_property": ["HSE06 single point with band energies (13 atoms, 36 k-points, bands at 4 k-points): 16 s on 16 vCPUs (AMD EPYC).", "r²SCAN single point with independent-particle optics, 2 runs (13 atoms, 72 k-points): 14 s (1 k-point for the optics, 43 empty bands) and 2.4 min (68 empty bands) on 4 vCPUs (AMD EPYC).", "Together these used 15 vCPU-minutes."]}}